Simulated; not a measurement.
{"formula": "SrP2S6", "space_group": "C2/c", "property": "band gap under pressure", "method": {"name": "r²SCAN+rVV10, from cells of slightly less and more volume with the shape and atoms relaxed, at 0 K", "program": "dft", "known_error": "In our tests of r²SCAN on nine mostly stiff crystals without moments, the gap's dE/d ln V was on average 1.0 eV from the measured one and its dE/dP 7 meV per GPa, though a soft crystal's error per GPa can be many times that."}, "notes": ["The remaining notes are on the crystal's structure and ground state.", "The gap in r²SCAN+rVV10 is typically 20 to 30% too narrow, by our tests."], "caution": "Some of these results are doubtful; see the notes after them.", "values": {"gap_slope_with_pressure_meV_per_GPa": -14.2, "gap_slope_with_log_volume_eV": 0.4, "least_direct_gap_slope_with_log_volume_eV": 0.32, "hydrostatic_bulk_modulus_GPa": 28.4}, "structure": {"cell": {"a": 12.038, "b": 13.011, "c": 5.684, "beta": 98.77}, "sites": [["Sr", "4e", 0, 0.1294, 0.25], ["P", "8f", 0.2073, 0.4231, 0.2268], ["S", "8f", 0.1234, 0.0848, 0.7458], ["S", "8f", 0.1276, 0.3043, 0.0727], ["S", "8f", 0.1492, 0.4353, 0.5586]], "relaxed_in": "r²SCAN+rVV10", "starting_structure": "a calculated one from the Alexandria database"}, "ground_state": {"method": "r²SCAN+rVV10", "program": "dft", "energy_above_hull_meV_per_atom": 95, "band_gap_eV": 2.34, "magnetic_order": "none"}, "notes_on_the_results": {"notes": ["With 2% less and more volume (steps of 0.02 in ln V), and the shape and atoms relaxed, the pressure changes by +0.60 and −0.53 GPa, which is a bulk modulus of 28.4 GPa. Each 1% of volume changes a by 0.44%, b by 0.29% and c by 0.24%, and the angles too.", "The r²SCAN+rVV10 gap changes by −8 meV when squeezed and by +8 meV when stretched, so dE/d ln V is 0.40 eV and dE/dP is −14.2 meV per GPa.", "The least direct gap changes by −4 meV when squeezed and by +9 meV when stretched, so its dE/d ln V is 0.32 eV and its dE/dP is −11.2 meV per GPa. The two sides differ, so that slope is rough.", "In this method a strain lowers the structure's energy, so it is mechanically unstable, and these results are for it with its symmetry kept.", "A slope of under 1 eV in the volume is within the method's error, so even its sign is unsure."]}, "run_times": {"this_property": ["r²SCAN+rVV10 relaxation in a fixed cell, 9 runs (18 atoms, 90 k-points): from 13 s (1 step) to 45 s (7 steps) on 16 vCPUs (AMD EPYC), summing to 3.3 min.", "r²SCAN+rVV10 single point with band energies, 3 runs (18 atoms, 24 k-points): from 6 s (bands at 36 k-points) to 10 s (bands at 50 k-points) on 16 vCPUs (AMD EPYC), summing to 24 s.", "Together these used 60 vCPU-minutes."]}}